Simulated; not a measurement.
{"formula": "K2NaNpO5", "space_group": "Immm", "property": "orbital make-up of the electronic states", "method": {"name": "r²SCAN, with Löwdin's projections of the states", "program": "our DFT code", "known_error": "In our tests on 61 crystals, our DFT code and VASP agreed within 0.05 eV on a centre and 1 point on a share nine times in ten, but another choice of orbitals often changes a share by 10 to 60% of itself, and typically moves a centre by 0.1 eV, or by 0.3 for an early metal's d and 0.7 for a metal's p."}, "notes": ["Our DFT code projects the states on free atoms' orbitals, made orthogonal by Löwdin's method, and our own script averages over energy, so counts and shares are approximate.", "A shell's centre is the mean energy of the middle 80% of its filled states, over all its element's atoms, and its marks are the means around their 10% and 90% points. Its count includes its share of the bonds, so a formally empty shell has one too.", "What a shell has below the lowest energy that is counted, as in the 2s bands of N, O and F, is left out, so its count can be short.", "Energies are from the valence-band top, and states are counted down to −12 eV, or −17 for K 3p. A shell may have gaps between its marks, so its centre is a mean and needn't be a level. Weight in a distant band can pull a mark far out, and the centre too.", "In reality the 5f states of Np are much changed by spin–orbit coupling and by correlation, which are left out, so their figures are only a rough guide.", "The shares of the highest filled and the lowest empty state are means over any states that are degenerate with them. Those within 0.3 eV can differ, since a flatter band nearby can outweigh that state.", "The rest of the states lies in shells that aren't named, such as most elements' outer s, or in no orbital, as between the atoms. Most metals' empty p shells aren't projected on, so their neighbours' counts and shares take in part of that weight.", "The d shell of Np is wide enough to take in part of the neighbours' states, so its weight in the filled states can be too high.", "The remaining notes are on the crystal's structure and ground state.", "Where empty 5f levels set the gap, that in r²SCAN can be far narrower than a hybrid functional's, and we haven't tested it against measurement.", "With spin–orbit coupling a gap in r²SCAN is usually too narrow, so it needn't be nearer the real one than the gap without."], "values": {"filled_shells": {"K 3p": {"electrons_per_atom": 6.0, "centre_eV": -12.36, "lower_mark_eV": -12.6, "upper_mark_eV": -12.2}, "Np 6d": {"electrons_per_atom": 1.8, "centre_eV": -3.4, "lower_mark_eV": -3.8, "upper_mark_eV": -2.5}, "Np 5f": {"electrons_per_atom": 3.5, "centre_eV": -2.12, "lower_mark_eV": -3.0, "upper_mark_eV": -0.5}, "O 2p": {"electrons_per_atom": 4.6, "centre_eV": -2.13, "lower_mark_eV": -3.6, "upper_mark_eV": -0.5}}, "shares_within_0.3_eV_of_the_valence_band_top_percent": {"O 2p": 78, "Np 5f": 13, "the rest": 9}, "shares_within_0.3_eV_of_the_conduction_band_bottom_percent": {"Np 5f": 100}, "shares_of_the_highest_filled_state_percent": {"O 2p": 76, "Np 5f": 14, "the rest": 10}, "shares_of_the_lowest_empty_state_percent": {"Np 5f": 99, "the rest": 1}}, "structure": {"cell": {"a": 4.282, "b": 5.908, "c": 12.493}, "sites": [["K", "4i", 0, 0, 0.2787], ["Na", "2b", 0, 0.5, 0.5], ["Np", "2d", 0.5, 0, 0.5], ["O", "2c", 0.5, 0.5, 0], ["O", "8l", 0, 0.2696, 0.1112]], "relaxed_in": "r²SCAN", "starting_structure": "a calculated one from the Alexandria database"}, "ground_state": {"method": "r²SCAN", "program": "our DFT code", "energy_above_hull_meV_per_atom": 98, "magnetic_order": "none"}, "notes_on_the_results": {"notes": ["The highest energy at which K 3p holds most of the states is −12.05 eV, and the next band begins 7.80 eV above that."]}, "run_times": {"this_property": ["Our DFT code, r²SCAN single point with density of states (9 atoms, 6×6×6 k-mesh, 14×14×14 k-mesh for the density of states): 32 s on 16 vCPUs (Intel Xeon)."]}}